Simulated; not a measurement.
{"formula": "ZnAs", "space_group": "Pbca", "property": "the band gap in LAK, TASK, mTASK or HLE17, semilocal stand-ins for a hybrid", "method": {"name": "a meta-GGA made for gaps, starting from the crystal as relaxed in r²SCAN", "program": "VASP 6.6.1", "settings": {"functional": "mTASK"}, "run_in": "mTASK", "in_general": "Each meta-GGA is self-consistent on the ground state's structure and magnetic order, without spin–orbit coupling. Against measured gaps, our mean signed errors for s–p semiconductors and for insulators over 4.5 eV were: TASK +0.1 and −0.5 eV, mTASK +0.4 and +0.5, LAK −0.2 and −2.4, HLE17 −0.3 and −1.7, and r²SCAN −0.6 and −2.5. All were low for oxides with empty d shells, and TASK averaged −0.7 in oxides and fluorides. VASP gives the levels, and our own scripts find the band edges. Any check in GPAW calls Libxc through a wrapper of our own for LAK and HLE17, and makes some of its PAW files afresh."}, "structure": {"cell": {"a": 5.676, "b": 7.24, "c": 7.563}, "sites": [["Zn", "8c", 0.0361, 0.1149, 0.1333], ["As", "8c", 0.1367, 0.5738, 0.8991]], "relaxed_in": "r²SCAN", "starting_structure": "a measured one from the Crystallography Open Database"}, "values": {"band_gap_in_mTASK_in_eV": 1.01, "excess_of_the_least_direct_gap_over_the_band_gap_in_mTASK_in_eV": 0.37}, "notes_on_the_results": {"notes": ["Band gap in mTASK, by VASP, on the structure that r²SCAN gave: 1.01 eV, indirect, from a point near k = (0.44, 0, 0) to a point near k = (0.28, 0.24, 0.12). At their nearest, the two edges' k-points lie 0.29 Å⁻¹ apart. The least direct gap is 1.39 eV, at a point near k = (0.47, 0, 0). Here k is in the reciprocal axes of the conventional cell.", "Band gap in r²SCAN itself, by our DFT code in the ground state: 0.62 eV, indirect, from a point near k = (0.45, 0, 0) to a point near k = (0.28, 0.24, 0.12)."]}, "run_times": {"this_calculation": ["VASP, mTASK ground state and band-edge search (16 atoms, 72 k-points): 12 min on 16 vCPUs (AMD EPYC)."]}}